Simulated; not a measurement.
{"formula": "Sr2CaPbSe4", "space_group": "P2/m", "property": "relaxed structure and formation energy", "method": {"name": "r²SCAN+rVV10", "program": "dft"}, "notes": ["A learned potential took the relaxation's first steps, and DFT finished it. No distortion of lower symmetry was looked for, except any that an order of spins or orbitals brings, so the crystal may be unstable against one.", "The values with spin–orbit coupling rest on a further run, with no atom moved. All the others leave it out. In our tests on four compounds of Pb, formation energies lay 0.12 eV per atom below measured enthalpies on average without the coupling, and 0.03 below with it.", "The hull is built from a list of measured and predicted phases of these elements, in the same method. Most of those were relaxed by a learned potential and then loosely by DFT, which in a few left the potential's cell as it was.", "Without spin–orbit coupling, which lowers free atoms of Tl, Pb, Bi and Po, the cohesive energy is too high.", "A label such as Sr1 counts that element's sites, in the structure's order.", "Our list of phases has no other structure of this formula, so none was compared.", "The gap in r²SCAN+rVV10 is typically 20 to 30% too narrow, by our tests.", "With spin–orbit coupling a gap in r²SCAN+rVV10 is usually too narrow, so it needn't be nearer the real one than the gap without."], "structure": {"cell": {"a": 7.509, "b": 4.343, "c": 7.544, "beta": 109.44}, "sites": [["Sr", "1a", 0, 0, 0], ["Sr", "1f", 0, 0.5, 0.5], ["Ca", "1e", 0.5, 0.5, 0], ["Pb", "1g", 0.5, 0, 0.5], ["Se", "2m", 0.2589, 0, 0.7588], ["Se", "2n", 0.2547, 0.5, 0.2452]], "relaxed_in": "r²SCAN+rVV10", "before_relaxation": {"source": "a calculated one from the Alexandria database", "space_group": "P2/m", "cell": {"a": 7.584, "b": 4.382, "c": 7.622, "beta": 109.46}, "sites": [["Sr", "1a", 0, 0, 0], ["Sr", "1f", 0, 0.5, 0.5], ["Ca", "1e", 0.5, 0.5, 0], ["Pb", "1g", 0.5, 0, 0.5], ["Se", "2m", 0.2587, 0, 0.7587], ["Se", "2n", 0.2541, 0.5, 0.2444]]}}, "values": {"formation_energy_eV_per_atom": -1.927, "energy_above_hull_meV_per_atom": 21, "cohesive_energy_eV_per_atom": 4.43, "band_gap_eV": 2.53, "gap_is_direct": false, "least_direct_gap_eV": 2.68, "density_g_per_cm3": 5.28, "volume_Å3_per_atom": 29.0, "magnetic_order": "none", "formation_energy_with_spin_orbit_eV_per_atom": -1.896, "band_gap_with_spin_orbit_eV": 2.21, "least_direct_gap_with_spin_orbit_eV": 2.28, "dimensions_of_bonding": 3, "is_polar": false, "nearest_neighbours_Å": {"Ca–Se": 3.01, "Pb–Se": 3.07, "Sr–Se": 3.07}, "neighbours": {"Sr1": "6 Se at 3.07 Å [SrSe₆ octahedron]", "Sr2": "6 Se at 3.13 Å [SrSe₆ octahedron]", "Ca": "6 Se (2 at 3.01 and 4 at 3.02 Å) [CaSe₆ octahedron]", "Pb": "6 Se at 3.07 Å [PbSe₆ octahedron]", "Se1": "2 Ca at 3.02 Å, 1 Pb at 3.07 Å and 3 Sr (1 at 3.07 and 2 at 3.13 Å)", "Se2": "1 Ca at 3.01 Å, 3 Sr (2 at 3.07 and 1 at 3.13 Å) and 2 Pb at 3.07 Å"}, "lowest_mixture_of_other_formulas": [{"formula": "SrPbSe2", "space_group": "P4/mmm", "share_of_atoms": 0.5, "formation_energy_eV_per_atom": -1.533, "structure_is_from": "Alexandria"}, {"formula": "CaSe", "space_group": "Fm-3m", "share_of_atoms": 0.25, "formation_energy_eV_per_atom": -2.337, "structure_is_from": "the Materials Project"}, {"formula": "SrSe", "space_group": "Fm-3m", "share_of_atoms": 0.25, "formation_energy_eV_per_atom": -2.388, "structure_is_from": "the Materials Project"}], "energy_above_that_mixture_meV_per_atom": 21}, "notes_on_the_results": {"notes": ["Through its 6 Se, Sr1 shares edges with 6 Sr, 4 Ca and 2 Pb, and corners with 6 Pb. Through its 6 Se, Sr2 shares edges with 6 Sr, 2 Ca and 4 Pb, and corners with 6 Ca. Through its 6 Se, Ca shares edges with 6 Sr, 2 Ca and 4 Pb, and corners with 6 Sr. Through its 6 Se, Pb shares edges with 6 Sr, 4 Ca and 2 Pb, and corners with 6 Sr.", "The formation energy is relative to fcc Sr (ferromagnetic in r²SCAN+rVV10, unlike the real metal; the moments lower that metal by about 8 meV per Sr atom), fcc Ca, fcc Pb and trigonal Se.", "No moments survive from a start with parallel spins.", "The band gap is indirect, from the zone-boundary point k = (0, 0, 0.5) to Γ. The least direct gap lies at the zone-boundary point k = (0.5, 0, 0). Here k is in the reciprocal axes of the conventional cell."], "on_the_method": {"known_error": "On compounds with a large volume per atom in our tests, it missed measured formation enthalpies by 0.06 eV per atom and volumes by 1.7% on average. Its competing phases and elements may have used any of our builds. Put on one zero, their energies agreed within 0.13 meV per atom in nine of ten, but about one magnetic run in fifty ended in another state."}}, "run_times": {"relaxation_and_ground_state": ["The learned potential PET-MAD, first guess at the structure, which DFT may not use (8 atoms): 12 s on 4 vCPUs (AMD EPYC).", "r²SCAN+rVV10 single point, 3 runs (8 atoms): from 8 s (32 k-points) to 19 s (168 k-points) on 4 vCPUs (Intel Xeon), summing to 46 s.", "r²SCAN+rVV10 relaxation (8 atoms, 48 k-points, 4 steps): 13 s on 16 vCPUs (Intel Xeon).", "r²SCAN+rVV10 single point with band energies (8 atoms, 48 k-points, bands at 109 k-points): 16 s on 16 vCPUs (Intel Xeon).", "r²SCAN+rVV10 single point with band energies (8 atoms, 48 k-points, bands at 51 k-points): 21 s on 4 vCPUs (Intel Xeon).", "r²SCAN+rVV10+SOC single point with band energies, 2 runs (8 atoms, 32 k-points): 11 s (bands at 10 k-points) and 17 s (with a search for the band edges over many further k-points) on 16 vCPUs (Intel Xeon).", "Together these used 20 vCPU-minutes."]}}